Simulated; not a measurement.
{"formula": "ZnSnF6", "space_group": "R-3", "property": "surface energy and band edges", "of": {"face": "(0 1 -1 2)", "termination": "half a plane of F, with 2 F at 1.37 Å and ZnSn at 1.85 Å beneath it as cut"}, "method": {"name": "r²SCAN on a slab, with HSE06 for the band edges that are marked so", "program": "dft", "known_error": "In our tests on ten faces, ionisation energies were on average 0.4 eV off in HSE06 and 0.8 in r²SCAN, and up to 1.1 and 1.7 too low (MgO), and seven faces' affinities 0.3 and 0.4 eV off on average, and up to 0.9 and 1.2; the surface energy is untested."}, "notes": ["The band edges are the crystal's own, and leave out the face's states in the gap.", "The cut leaves half of one plane on each side, and a face that ends in a whole plane can have very different values.", "The cut breaks 7.1 Zn–F (2.02 Å) bonds per nm², for the two new faces together.", "The slab is bare and stoichiometric. A learned potential (PET-OMat) chose its cut and starting positions, from which r²SCAN relaxed it, with its middle held. A reconstruction may have been missed.", "The values leave out spin–orbit coupling.", "The remaining notes are on the crystal's structure and ground state.", "The gap of a halide in r²SCAN is typically 25 to 35% too narrow, by our tests."], "values": {"surface_energy_J_per_m2": 0.41, "ionisation_energy_eV": 10.56, "electron_affinity_eV": 5.91, "ionisation_energy_hse06_eV": 11.95, "electron_affinity_hse06_eV": 5.58, "gap_at_face_eV": 4.4, "filled_surface_states_above_valence_top_eV": 0.25, "tensile_surface_stress_averaged_over_directions_N_per_m": 0.3, "outer_atoms_move_out_from_slab_middle_A": {"F": 0.06}}, "structure": {"cell": {"a": 5.137, "c": 13.936}, "sites": [["Zn", "3a", 0, 0, 0], ["Sn", "3b", 0, 0, 0.5], ["F", "18f", 0.0037, 0.373, 0.2488]], "relaxed_in": "r²SCAN", "starting_structure": "a calculated one from the Materials Project", "slab": {"atoms": 40, "thickness_A": 18.7, "surface_cell": {"a": 5.14, "b": 5.51, "gamma": 90.0}}}, "ground_state": {"method": "r²SCAN", "program": "dft", "energy_above_hull_meV_per_atom": 0, "magnetic_order": "none"}, "run_times": {"this_property": ["The learned potential PET-OMat, first guess at the structure, which DFT may not use (8 atoms): 17 s on 4 vCPUs (AMD EPYC).", "The learned potential PET-OMat, screening and relaxations of candidate slabs, 3 runs (at most 128 atoms): from 85 s (1 face) to 9.7 min (14 faces) on 16 vCPUs (AMD EPYC), summing to 13 min.", "r²SCAN relaxation in a fixed cell, 6 runs (cell with vacuum): from 14 s (24 atoms, 12 k-points, 5 steps) to 42 s (80 atoms, 8 k-points, 5 steps) on 16 vCPUs (AMD EPYC), summing to 2.5 min.", "r²SCAN single point, 6 runs: from 7 s (8 atoms, 108 k-points) to 20 s (32 atoms, 6 k-points, cell with vacuum) on 4 vCPUs (AMD EPYC), summing to 88 s.", "r²SCAN single point, 6 runs (cell with vacuum): from 11 s (48 atoms, 6 k-points) to 28 s (80 atoms, 12 k-points) on 16 vCPUs (AMD EPYC), summing to 1.7 min.", "r²SCAN single point with band energies, 3 runs (cell with vacuum): from 33 s (40 atoms, 16 k-points, bands at 38 k-points) to 63 s (80 atoms, 12 k-points, bands at 29 k-points) on 16 vCPUs (AMD EPYC), summing to 2.3 min.", "r²SCAN single point with band energies (8 atoms, 4×4×4 k-mesh, bands at 1 k-point): 6 s on 4 vCPUs (AMD EPYC).", "HSE06 single point (8 atoms, 4×4×4 k-mesh): 7 s on 16 vCPUs (AMD EPYC).", "HSE06 single point, 3 runs (cell with vacuum): from 2.7 min (24 atoms, 9 k-points) to 12 min (48 atoms, 6 k-points) on 16 vCPUs (AMD EPYC), summing to 18 min.", "Together these used 10 vCPU-hours.", "These runs were for 3 cuts of its faces together."]}}